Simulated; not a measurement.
{"formula": "Na3VBr6", "space_group": "C2", "property": "effective masses", "method": {"name": "r²SCAN+U+rVV10 without spin–orbit coupling or phonons, as the bare bands' conductivity masses, averaged over each edge's carriers at 300 K", "program": "The DFT code and BoltzTraP2 26.3.1"}, "notes": ["A carrier's mass is the harmonic mean over directions.", "The distance to the next band is the least at one k-point, among the states within 0.1 eV of the edge.", "A density-of-states mass is that of one band with both spins which would hold as many carriers.", "The moments are held in their order, which a real crystal may have lost at 300 K. Another order, even of nearly the same energy, can halve or double a heavy mass.", "These masses can depend strongly on the U, and with the same U two codes differed by a quarter in one of our tests. Real carriers in such a crystal may hop as small polarons, which are left out.", "Coordinates of k are in the reciprocal axes of the conventional cell.", "The remaining notes are on the crystal's structure and ground state.", "In our tests on five chlorides and bromides, the gap in r²SCAN with a U was up to 1.5 eV too narrow.", "r²SCAN+U+rVV10 can choose the wrong magnetic order, or give one to a crystal that really has none."], "caution": "Some of these results are doubtful; see the notes after them.", "structure": {"cell": {"a": 7.1, "b": 12.073, "c": 6.946, "beta": 110.69}, "sites": [["Na", "2a", 0, 0, 0], ["Na", "2a", 0, 0.331, 0], ["Na", "2b", 0, 0.8427, 0.5], ["V", "2a", 0, 0.664, 0], ["Br", "4c", 0.2159, 0.6644, 0.7719], ["Br", "4c", 0.2283, 0.813, 0.2319], ["Br", "4c", 0.2299, 0.5143, 0.233]], "relaxed_in": "r²SCAN+U+rVV10 (U = 1 eV on V)", "starting_structure": "a calculated one, made by putting other elements into a structure from the Materials Project or the Crystallography Open Database and relaxing it with the learned potential PET-OMat"}, "values": {"electron_mass_mₑ": 7.9, "electron_masses_by_direction_mₑ": {"at 8° from [10−1]": 6.0, "along b": 8.3, "at 6° from [101]": 10}, "electron_density_of_states_mass_mₑ": 3.5, "effective_density_of_conduction_states_at_300_K_per_cm3": 1.7e+20, "conduction_bottom_at": "Γ", "distance_to_the_next_conduction_band_of_its_spin_eV": 1.24, "distance_to_the_conduction_bottom_of_the_other_spin_eV": 1.28, "hole_mass_mₑ": 4.4, "hole_masses_by_direction_mₑ": {"along b": 3.3, "at 16° from a": 3.7, "at 16° from the normal to the ab plane": 8.9}, "hole_density_of_states_mass_mₑ": 3.2, "effective_density_of_valence_states_at_300_K_per_cm3": 1.4e+20, "valence_top_at": "zone-boundary point k = (0, 1, 0)", "distance_to_the_next_valence_band_of_its_spin_eV": 0.05, "distance_to_the_valence_top_of_the_other_spin_eV": 0.39}, "ground_state": {"method": "r²SCAN+U+rVV10", "program": "dft", "energy_above_hull_meV_per_atom": 33, "magnetic_order": "ferromagnetic", "kind_of_order_is_decided_in_this_method": false}, "notes_on_the_results": {"notes": ["The gap of these bands, 1.40 eV, is well under HSE06's, 2.71, but HSE06 can overstate the gaps of such compounds, so either may be the nearer.", "The remaining notes are on the crystal's structure and ground state.", "The magnetic order is undecided, since the lowest states are too close to rank with confidence.", "The gap depends on the order: in r²SCAN+U+rVV10 and on the same k-points, another state, with opposed spins and no net moment, has a gap that is 0.20 eV wider."], "on_the_method": {"known_error": "We have no test on magnets or on bands as narrow as its electrons' and holes', whose masses depend strongly on the functional and the U, and whose real carriers often hop as small polarons."}}, "run_times": {"this_property": ["r²SCAN+U+rVV10 single point with band energies, 5 runs (10 atoms, 180 k-points, spin-polarised): from 31 s (bands at 64 k-points) to 65 s (bands at 320 k-points) on 16 vCPUs (Intel Xeon), summing to 4.3 min.", "BoltzTraP2, band interpolation and Boltzmann transport (10 atoms, 7 bands, 580 irreducible k-points): 9 s on 4 vCPUs (AMD EPYC).", "Together these used 70 vCPU-minutes."]}}